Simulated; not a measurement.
{"formula": "Ba2Pd4InSn", "space_group": "P-3m1", "property": "electric field gradients and quadrupole couplings", "method": {"name": "r²SCAN", "program": "our DFT code", "known_error": "In our tests on 74 crystals, 83 quadrupole couplings of various elements lay typically 10% from the measured ones, and within 25% four times in five, though small ones can be far off."}, "notes": ["The gradients are for atoms at rest. Vzz is the tensor's principal value of largest size. A coupling is the size of eQVzz/h, for the isotope's tabulated quadrupole moment Q (Stone, IAEA, INDC(NDS)-0833, 2021). A site's number counts its element's sites in the structure's order.", "Spin–orbit coupling is left out, which can move the gradients at and beside In and Sn. In our tests it moved some heavy elements' by next to nothing, and Bi's in Bi₂Se₃ by over half."], "caution": "Some of these results are doubtful; see the notes after them.", "values": {"sites": {"Ba": {"Vzz_1e21_V_per_m2": -13.9, "asymmetry": 0.0, "isotope": "137Ba", "quadrupole_coupling_size_MHz": 79.2, "highest_NQR_line_MHz": 39.6}, "Pd1": {"Vzz_1e21_V_per_m2": 10.0, "asymmetry": 0.0, "isotope": "105Pd", "quadrupole_coupling_size_MHz": 160, "highest_NQR_line_MHz": 48.0}, "Pd2": {"Vzz_1e21_V_per_m2": 8.84, "asymmetry": 0.0, "isotope": "105Pd", "quadrupole_coupling_size_MHz": 141, "highest_NQR_line_MHz": 42.3}, "In": {"Vzz_1e21_V_per_m2": 19.8, "asymmetry": 0.0, "Vzz_axis": "along c", "isotope": "115In", "quadrupole_coupling_size_MHz": 369, "highest_NQR_line_MHz": 61.5}, "Sn": {"Vzz_1e21_V_per_m2": 14.7, "asymmetry": 0.0}}}, "structure": {"cell": {"a": 4.655, "c": 11.088}, "sites": [["Ba", "2d", "1/3", "2/3", 0.2533], ["Pd", "2d", "1/3", "2/3", 0.5432], ["Pd", "2d", "1/3", "2/3", 0.9609], ["In", "1a", 0, 0, 0], ["Sn", "1b", 0, 0, 0.5]], "relaxed_in": "r²SCAN", "starting_structure": "a calculated one from the Open Quantum Materials Database"}, "ground_state": {"method": "r²SCAN", "program": "our DFT code", "energy_above_hull_meV_per_atom": 20, "magnetic_order": "none"}, "notes_on_the_results": {"notes": ["By Löwdin's projections, In's p orbital along the axis of Vzz holds 0.64 electrons, and the two across it 0.77 each on average. These counts move charge from anions to cations, so they compare only between sites with like neighbours, and to about 0.03 electron. In our tests an imbalance of under 0.2 electron followed the gradient poorly.", "The gradient at Pd1 and Pd2 is what is left of large parts that cancel. In our repeats of gradients over 0.3 × 10²¹ V/m² that passed our other checks, our DFT code's and VASP's sizes differed by over a quarter at 3 of 36 sites of Pd and 12 of 55 of Pt.", "At Ba, Pd1, Pd2 and Sn, a coarser mesh of k-points may change the gradient by up to a quarter, or by 0.04 × 10²¹ V/m² where it is small."]}, "run_times": {"this_property": ["Our DFT code, r²SCAN single point with electric field gradients, 2 runs (8 atoms): 12 s (1,125 k-points) and 16 s (1,944 k-points) on 16 vCPUs (AMD EPYC).", "Our DFT code, r²SCAN single point (8 atoms, 540 k-points): 28 s on 4 vCPUs (AMD EPYC).", "Together these used 9.3 vCPU-minutes."]}}